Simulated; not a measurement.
{"series": "HfO2 with 2 Al on cation sites and 1 anion vacancy, in a cell of 32 formula units, as a (001) film", "what_changes": "the strain", "about": "These values are gathered from the members' own records, and the series may have further members that aren't given here. A pair of members is compared in the methods that have both. The methods disagree on it if two put it in opposite orders, each by more than any stated margin, and it's otherwise too close to tell if one is within that margin. Signs are counted likewise. A percentage is null where the mean size is within the margin. Agreement between methods doesn't show that they're right.", "quantities": [{"quantity": "the monoclinic (P2₁/c) phase's energy over that of the polar phase in the film's named orientation, in meV per formula unit", "methods_and_checks": ["DFT, from structures that the learned potential PET-MAD proposed. Each semilocal functional has its own relaxations, and any other method is a single point on those of r²SCAN+rVV10. A film is a bulk cell, strained from its own composition's stress-free polar phase. This phase takes its lowest orientation on that plane in r²SCAN+rVV10, while the polar one that it's set against isn't turned. The other methods mostly keep that orientation, which needn't be their lowest. The nearest checks against measurements follow, for r²SCAN+rVV10. The tetragonal phase's energy over the monoclinic's at 0 K, against the heats of that change in hot HfO2 and ZrO2: 28% too high on 2 values (mark 30%); the change is 98% off. This missed our marks. Whether the dopants with which one lab found a high remanent polarisation (Y, La, Sr, Ba, Nd, Sm and Er) favour polar over monoclinic HfO2, at 6.25%, more than those with a low one (Al, Ga, In, Mg, Co and Ni): 42 of 42 pairs go the right way. This met our marks. The order within either group wasn't tested. Which way HfO2's phases move with more Y, Sr, Ba, Mg or Ce, against experiment: 5 of 6 go the right way. This met our marks. The wrong one is Mg's."], "members": [{"member": "-3%", "r²SCAN+rVV10": -37.0, "r²SCAN": -52.3, "PBEsol": -49.9, "LDA": -38.3, "HSE06": -57.9}, {"member": "-2%", "r²SCAN+rVV10": -32.2, "r²SCAN": -47.0, "PBEsol": -46.2, "LDA": -35.3, "HSE06": -52.4}, {"member": "-1%", "r²SCAN+rVV10": -30.6, "r²SCAN": -45.0, "PBEsol": -45.5, "LDA": -35.1, "HSE06": -51.1}, {"member": "0%", "r²SCAN+rVV10": -30.8, "r²SCAN": -43.8, "PBEsol": -46.5, "LDA": -37.2, "HSE06": -50.8}, {"member": "1%", "r²SCAN+rVV10": -41.0, "r²SCAN": -59.1, "PBEsol": -55.5, "LDA": -43.6, "HSE06": -59.1}, {"member": "2%", "note": "The polar phase isn't kept in r²SCAN.", "r²SCAN+rVV10": -72.2, "PBEsol": -86.1, "LDA": -77.0, "HSE06": -88.4}, {"member": "3%", "note": "No value, as the polar phase relaxed to a structure nearer to the monoclinic phase."}], "agreement": {"margin": 2.0, "all methods": {"on_each_member's_sign": {"agree": 6, "disagree": 0}, "on_each_pair's_order": {"agree": 10, "disagree": 0, "too_close_to_tell": 5}}, "PBEsol against r²SCAN+rVV10": {"on_each_member's_sign": {"agree": 6, "disagree": 0}, "on_each_pair's_order": {"agree": 12, "disagree": 0, "too_close_to_tell": 3}, "mean_difference": -14.3, "mean_absolute_difference_as_percent_of_the_mean_size": 35.2, "mean_absolute_difference_in_changes_between_members_as_percent_of_their_mean_size": 7.2}, "LDA against r²SCAN+rVV10": {"on_each_member's_sign": {"agree": 6, "disagree": 0}, "on_each_pair's_order": {"agree": 11, "disagree": 0, "too_close_to_tell": 4}, "mean_difference": -3.78, "mean_absolute_difference_as_percent_of_the_mean_size": 9.3, "mean_absolute_difference_in_changes_between_members_as_percent_of_their_mean_size": 13.8}, "HSE06 against r²SCAN+rVV10": {"on_each_member's_sign": {"agree": 6, "disagree": 0}, "on_each_pair's_order": {"agree": 11, "disagree": 0, "too_close_to_tell": 4}, "mean_difference": -19.3, "mean_absolute_difference_as_percent_of_the_mean_size": 47.5, "mean_absolute_difference_in_changes_between_members_as_percent_of_their_mean_size": 12.7}, "r²SCAN against r²SCAN+rVV10": {"on_each_member's_sign": {"agree": 5, "disagree": 0}, "on_each_pair's_order": {"agree": 7, "disagree": 0, "too_close_to_tell": 3}, "mean_difference": -15.1, "mean_absolute_difference_as_percent_of_the_mean_size": 44.1, "mean_absolute_difference_in_changes_between_members_as_percent_of_their_mean_size": 41.1}}}, {"quantity": "the tetragonal (P4₂/nmc) phase's energy over that of the polar phase in the film's named orientation, in meV per formula unit", "methods_and_checks": ["DFT, from structures that the learned potential PET-MAD proposed. Each semilocal functional has its own relaxations, and any other method is a single point on those of r²SCAN+rVV10. A film is a bulk cell, strained from its own composition's stress-free polar phase. This phase takes its lowest orientation on that plane in r²SCAN+rVV10, while the polar one that it's set against isn't turned. The other methods mostly keep that orientation, which needn't be their lowest. The nearest checks against measurements follow, for r²SCAN+rVV10. The tetragonal phase's energy over the monoclinic's at 0 K, against the heats of that change in hot HfO2 and ZrO2: 28% too high on 2 values (mark 30%); the change is 98% off. This missed our marks. Whether the dopants with which one lab found a high remanent polarisation (Y, La, Sr, Ba, Nd, Sm and Er) favour polar over monoclinic HfO2, at 6.25%, more than those with a low one (Al, Ga, In, Mg, Co and Ni): 42 of 42 pairs go the right way. This met our marks. The order within either group wasn't tested. Which way HfO2's phases move with more Y, Sr, Ba, Mg or Ce, against experiment: 5 of 6 go the right way. This met our marks. The wrong one is Mg's."], "members": [{"member": "-3%", "note": "Its own record lists a doubt. The cell that is listed as tetragonal is so only on average. It has distorted with the cell's own period, and only 42% of the Hf and Zr that could have eight bonds keep them. An undistorted tetragonal phase would lie higher.", "r²SCAN+rVV10": -3.2, "r²SCAN": -3.8, "PBEsol": -2.0, "LDA": -5.6, "HSE06": -14.7}, {"member": "-2%", "note": "Its own record lists a doubt. The cell that is listed as tetragonal is so only on average. It has distorted with the cell's own period, and only 38% of the Hf and Zr that could have eight bonds keep them. An undistorted tetragonal phase would lie higher.", "r²SCAN+rVV10": 16.1, "r²SCAN": 16.3, "PBEsol": 16.0, "LDA": 12.2, "HSE06": 5.1}, {"member": "-1%", "note": "Its own record lists a doubt. The cell that is listed as tetragonal is so only on average. It has distorted with the cell's own period, and only 50% of the Hf and Zr that could have eight bonds keep them. An undistorted tetragonal phase would lie higher.", "r²SCAN+rVV10": 26.6, "r²SCAN": 25.4, "PBEsol": 26.5, "LDA": 23.7, "HSE06": 21.1}, {"member": "0%", "note": "Its own record lists a doubt. The cell that is listed as tetragonal is so only on average. It has distorted with the cell's own period, and only 46% of the Hf and Zr that could have eight bonds keep them. An undistorted tetragonal phase would lie higher.", "r²SCAN+rVV10": 25.4, "r²SCAN": 24.3, "PBEsol": 25.7, "LDA": 23.9, "HSE06": 21.0}, {"member": "1%", "note": "Its own record lists a doubt. The cell that is listed as tetragonal is so only on average. It has distorted with the cell's own period, and only 46% of the Hf and Zr that could have eight bonds keep them. An undistorted tetragonal phase would lie higher.", "r²SCAN+rVV10": 23.9, "r²SCAN": 22.6, "PBEsol": 24.4, "LDA": 23.3, "HSE06": 20.5}, {"member": "2%", "note": "The polar phase isn't kept in r²SCAN. Its own record lists a doubt. The cell that is listed as tetragonal is so only on average. It has distorted with the cell's own period, and only 46% of the Hf and Zr that could have eight bonds keep them. An undistorted tetragonal phase would lie higher.", "r²SCAN+rVV10": 21.6, "PBEsol": 21.9, "LDA": 22.0, "HSE06": 18.9}, {"member": "3%", "note": "No value, as the polar phase relaxed to a structure nearer to the monoclinic phase."}], "agreement": {"margin": 2.0, "all methods": {"on_each_member's_sign": {"agree": 5, "disagree": 0, "too_close_to_tell": 1}, "on_each_pair's_order": {"agree": 9, "disagree": 0, "too_close_to_tell": 6}}, "PBEsol against r²SCAN+rVV10": {"on_each_member's_sign": {"agree": 5, "disagree": 0, "too_close_to_tell": 1}, "on_each_pair's_order": {"agree": 13, "disagree": 0, "too_close_to_tell": 2}, "mean_difference": 0.35, "mean_absolute_difference_as_percent_of_the_mean_size": 2.1, "mean_absolute_difference_in_changes_between_members_as_percent_of_their_mean_size": 4.6}, "LDA against r²SCAN+rVV10": {"on_each_member's_sign": {"agree": 6, "disagree": 0}, "on_each_pair's_order": {"agree": 9, "disagree": 0, "too_close_to_tell": 6}, "mean_difference": -1.82, "mean_absolute_difference_as_percent_of_the_mean_size": 10.0, "mean_absolute_difference_in_changes_between_members_as_percent_of_their_mean_size": 16.4}, "HSE06 against r²SCAN+rVV10": {"on_each_member's_sign": {"agree": 6, "disagree": 0}, "on_each_pair's_order": {"agree": 11, "disagree": 0, "too_close_to_tell": 4}, "mean_difference": -6.42, "mean_absolute_difference_as_percent_of_the_mean_size": 33.0, "mean_absolute_difference_in_changes_between_members_as_percent_of_their_mean_size": 37.9}, "r²SCAN against r²SCAN+rVV10": {"on_each_member's_sign": {"agree": 5, "disagree": 0}, "on_each_pair's_order": {"agree": 8, "disagree": 0, "too_close_to_tell": 2}, "mean_difference": -0.8, "mean_absolute_difference_as_percent_of_the_mean_size": 4.6, "mean_absolute_difference_in_changes_between_members_as_percent_of_their_mean_size": 5.2}}}, {"quantity": "the best-oriented polar phase's energy over that of the polar phase in the film's named orientation, in meV per formula unit", "methods_and_checks": ["DFT, from structures that the learned potential PET-MAD proposed. Each semilocal functional has its own relaxations, and any other method is a single point on those of r²SCAN+rVV10. A film is a bulk cell, strained from its own composition's stress-free polar phase. This phase takes its lowest orientation on that plane in r²SCAN+rVV10, while the polar one that it's set against isn't turned. The other methods mostly keep that orientation, which needn't be their lowest. The nearest checks against measurements follow, for r²SCAN+rVV10. The tetragonal phase's energy over the monoclinic's at 0 K, against the heats of that change in hot HfO2 and ZrO2: 28% too high on 2 values (mark 30%); the change is 98% off. This missed our marks. Whether the dopants with which one lab found a high remanent polarisation (Y, La, Sr, Ba, Nd, Sm and Er) favour polar over monoclinic HfO2, at 6.25%, more than those with a low one (Al, Ga, In, Mg, Co and Ni): 42 of 42 pairs go the right way. This met our marks. The order within either group wasn't tested. Which way HfO2's phases move with more Y, Sr, Ba, Mg or Ce, against experiment: 5 of 6 go the right way. This met our marks. The wrong one is Mg's."], "members": [{"member": "-3%", "r²SCAN+rVV10": -57.6, "r²SCAN": -54.9, "PBEsol": -55.3, "LDA": -58.8, "HSE06": -68.2}, {"member": "-2%", "r²SCAN+rVV10": -18.4, "r²SCAN": -16.1, "PBEsol": -18.2, "LDA": -20.7, "HSE06": -29.5}, {"member": "-1%", "r²SCAN+rVV10": 0.0, "r²SCAN": 0.0, "PBEsol": 0.0, "LDA": 0.0, "HSE06": 0.0}, {"member": "0%", "r²SCAN+rVV10": 0.0, "r²SCAN": 0.0, "PBEsol": 0.0, "LDA": 0.0, "HSE06": 0.0}, {"member": "1%", "r²SCAN+rVV10": -5.2, "r²SCAN": -5.2, "PBEsol": -4.8, "LDA": -4.9, "HSE06": -2.5}, {"member": "2%", "note": "The polar phase isn't kept in r²SCAN.", "r²SCAN+rVV10": -13.6, "PBEsol": -12.5, "LDA": -12.6, "HSE06": -10.5}, {"member": "3%", "note": "No value, as the polar phase relaxed to a structure nearer to the monoclinic phase."}], "agreement": {"margin": 2.0, "all methods": {"on_each_member's_sign": {"agree": 4, "disagree": 0, "too_close_to_tell": 2}, "on_each_pair's_order": {"agree": 14, "disagree": 0, "too_close_to_tell": 1}}, "PBEsol against r²SCAN+rVV10": {"on_each_member's_sign": {"agree": 4, "disagree": 0, "too_close_to_tell": 2}, "on_each_pair's_order": {"agree": 14, "disagree": 0, "too_close_to_tell": 1}, "mean_difference": 0.667, "mean_absolute_difference_as_percent_of_the_mean_size": 4.2, "mean_absolute_difference_in_changes_between_members_as_percent_of_their_mean_size": 4.3}, "LDA against r²SCAN+rVV10": {"on_each_member's_sign": {"agree": 4, "disagree": 0, "too_close_to_tell": 2}, "on_each_pair's_order": {"agree": 14, "disagree": 0, "too_close_to_tell": 1}, "mean_difference": -0.367, "mean_absolute_difference_as_percent_of_the_mean_size": 5.1, "mean_absolute_difference_in_changes_between_members_as_percent_of_their_mean_size": 6.0}, "HSE06 against r²SCAN+rVV10": {"on_each_member's_sign": {"agree": 4, "disagree": 0, "too_close_to_tell": 2}, "on_each_pair's_order": {"agree": 14, "disagree": 0, "too_close_to_tell": 1}, "mean_difference": -2.65, "mean_absolute_difference_as_percent_of_the_mean_size": 29.0, "mean_absolute_difference_in_changes_between_members_as_percent_of_their_mean_size": 31.5}, "r²SCAN against r²SCAN+rVV10": {"on_each_member's_sign": {"agree": 3, "disagree": 0, "too_close_to_tell": 2}, "on_each_pair's_order": {"agree": 9, "disagree": 0, "too_close_to_tell": 1}, "mean_difference": 1.0, "mean_absolute_difference_as_percent_of_the_mean_size": 6.2, "mean_absolute_difference_in_changes_between_members_as_percent_of_their_mean_size": 5.8}}}, {"quantity": "the polar phase's gap, in eV", "methods_and_checks": ["DFT, from structures that the learned potential PET-MAD proposed. Each semilocal functional has its own relaxations, and any other method is a single point on those of r²SCAN+rVV10. A film is a bulk cell, strained from its own composition's stress-free polar phase. The gap counts a defect's level. The nearest checks against measurements follow. The HSE06 gap, against a film of Hf0.5Zr0.5O2: 6% too high on 1 value (mark 10%). This met our marks."], "members": [{"member": "-3%", "r²SCAN+rVV10": 4.39, "r²SCAN": 4.4, "PBEsol": 3.87, "LDA": 3.88, "HSE06": 5.54}, {"member": "-2%", "r²SCAN+rVV10": 4.35, "r²SCAN": 4.37, "PBEsol": 3.84, "LDA": 3.85, "HSE06": 5.5}, {"member": "-1%", "r²SCAN+rVV10": 4.3, "r²SCAN": 4.34, "PBEsol": 3.81, "LDA": 3.81, "HSE06": 5.45}, {"member": "0%", "r²SCAN+rVV10": 4.26, "r²SCAN": 4.3, "PBEsol": 3.78, "LDA": 3.76, "HSE06": 5.4}, {"member": "1%", "r²SCAN+rVV10": 4.2, "r²SCAN": 4.24, "PBEsol": 3.74, "LDA": 3.72, "HSE06": 5.34}, {"member": "2%", "note": "The polar phase isn't kept in r²SCAN.", "r²SCAN+rVV10": 4.15, "PBEsol": 3.69, "LDA": 3.67, "HSE06": 5.29}, {"member": "3%", "note": "No value, as the polar phase relaxed to a structure nearer to the monoclinic phase."}], "agreement": {"margin": 0.03, "all methods": {"on_each_member's_sign": {"agree": 6, "disagree": 0}, "on_each_pair's_order": {"agree": 12, "disagree": 0, "too_close_to_tell": 3}}, "PBEsol against r²SCAN+rVV10": {"on_each_member's_sign": {"agree": 6, "disagree": 0}, "on_each_pair's_order": {"agree": 12, "disagree": 0, "too_close_to_tell": 3}, "mean_difference": -0.487, "mean_absolute_difference_as_percent_of_the_mean_size": 11.4, "mean_absolute_difference_in_changes_between_members_as_percent_of_their_mean_size": 27.2}, "LDA against r²SCAN+rVV10": {"on_each_member's_sign": {"agree": 6, "disagree": 0}, "on_each_pair's_order": {"agree": 14, "disagree": 0, "too_close_to_tell": 1}, "mean_difference": -0.493, "mean_absolute_difference_as_percent_of_the_mean_size": 11.5, "mean_absolute_difference_in_changes_between_members_as_percent_of_their_mean_size": 13.0}, "HSE06 against r²SCAN+rVV10": {"on_each_member's_sign": {"agree": 6, "disagree": 0}, "on_each_pair's_order": {"agree": 15, "disagree": 0}, "mean_difference": 1.15, "mean_absolute_difference_as_percent_of_the_mean_size": 26.8, "mean_absolute_difference_in_changes_between_members_as_percent_of_their_mean_size": 5.3}, "r²SCAN against r²SCAN+rVV10": {"on_each_member's_sign": {"agree": 5, "disagree": 0}, "on_each_pair's_order": {"agree": 8, "disagree": 0, "too_close_to_tell": 2}, "mean_difference": 0.03, "mean_absolute_difference_as_percent_of_the_mean_size": 0.7, "mean_absolute_difference_in_changes_between_members_as_percent_of_their_mean_size": 17.0}}}, {"quantity": "the barrier to uniform reversal by the tetragonal structure, in meV per formula unit", "methods_and_checks": ["DFT, from structures that the learned potential PET-MAD proposed. Each semilocal functional has its own relaxations, and any other method is a single point on those of r²SCAN+rVV10. A film is a bulk cell, strained from its own composition's stress-free polar phase. A barrier is its top over the starting state, so it leaves out the larger climb from any lower structure on the way. Barriers have no measured values. The nearest checks against measurements follow, for r²SCAN+rVV10. The steepest slope of a uniform reversal's energy against its polarisation, on the route where it's least, against the coercive fields along c of (111) HfO2 films with Ce, Y or Zr: 7.7 times as large on 5 values (mark 50%). This missed our marks. Films switch by nuclei and moving walls."], "members": [{"member": "-3%", "r²SCAN+rVV10": 89.3, "r²SCAN": 87.4, "PBEsol": 80.6, "LDA": 80.3, "HSE06": 82.9}, {"member": "-2%", "r²SCAN+rVV10": 73.1, "r²SCAN": 74.6, "PBEsol": 66.9, "LDA": 68.5, "HSE06": 67.1}, {"member": "-1%", "r²SCAN+rVV10": 69.2, "r²SCAN": 63.9, "PBEsol": 65.0, "LDA": 68.1, "HSE06": 63.6}, {"member": "0%", "note": "Its own record lists a doubt. In r²SCAN the band by the tetragonal structure settled on another way than in r²SCAN+rVV10, so its top (53.0 meV per formula unit) isn't counted as this route's barrier. In PBEsol the band by the tetragonal structure settled on another way than in r²SCAN+rVV10, so its top (58.5 meV per formula unit) isn't counted as this route's barrier.", "r²SCAN+rVV10": 59.5, "LDA": 60.8, "HSE06": 54.7}, {"member": "1%", "r²SCAN+rVV10": 48.6, "r²SCAN": 38.6, "PBEsol": 42.3, "LDA": 54.8, "HSE06": 41.8}, {"member": "2%", "note": "The polar phase isn't kept in r²SCAN. Its own record lists a doubt. In r²SCAN+rVV10 the band by the tetragonal structure passes through a structure 45 meV per formula unit below both polar states. The barrier that is given counts from the start, and the climb out of that structure is larger. The structure found as the top of the route by the tetragonal structure lies no higher than an end of its path in HSE06 (28.8 meV per formula unit), so it's no top there, and isn't given as a barrier.", "r²SCAN+rVV10": 34.7, "PBEsol": 30.6, "LDA": 40.4}, {"member": "3%", "note": "No value, as the polar phase relaxed to a structure nearer to the monoclinic phase."}], "agreement": {"margin": 2.0, "all methods": {"on_each_member's_sign": {"agree": 6, "disagree": 0}, "on_each_pair's_order": {"agree": 14, "disagree": 0, "too_close_to_tell": 1}}, "LDA against r²SCAN+rVV10": {"on_each_member's_sign": {"agree": 6, "disagree": 0}, "on_each_pair's_order": {"agree": 14, "disagree": 0, "too_close_to_tell": 1}, "mean_difference": -0.25, "mean_absolute_difference_as_percent_of_the_mean_size": 7.5, "mean_absolute_difference_in_changes_between_members_as_percent_of_their_mean_size": 30.7}, "PBEsol against r²SCAN+rVV10": {"on_each_member's_sign": {"agree": 5, "disagree": 0}, "on_each_pair's_order": {"agree": 9, "disagree": 0, "too_close_to_tell": 1}, "mean_difference": -5.9, "mean_absolute_difference_as_percent_of_the_mean_size": 9.4, "mean_absolute_difference_in_changes_between_members_as_percent_of_their_mean_size": 8.5}, "HSE06 against r²SCAN+rVV10": {"on_each_member's_sign": {"agree": 5, "disagree": 0}, "on_each_pair's_order": {"agree": 10, "disagree": 0}, "mean_difference": -5.92, "mean_absolute_difference_as_percent_of_the_mean_size": 8.7, "mean_absolute_difference_in_changes_between_members_as_percent_of_their_mean_size": 5.1}, "r²SCAN against r²SCAN+rVV10": {"on_each_member's_sign": {"agree": 4, "disagree": 0}, "on_each_pair's_order": {"agree": 6, "disagree": 0}, "mean_difference": -3.92, "mean_absolute_difference_as_percent_of_the_mean_size": 6.7, "mean_absolute_difference_in_changes_between_members_as_percent_of_their_mean_size": 30.1}}}, {"quantity": "the barrier to uniform reversal across the cation planes, in meV per formula unit", "methods_and_checks": ["DFT, from structures that the learned potential PET-MAD proposed. Each semilocal functional has its own relaxations, and any other method is a single point on those of r²SCAN+rVV10. A film is a bulk cell, strained from its own composition's stress-free polar phase. A barrier is its top over the starting state, so it leaves out the larger climb from any lower structure on the way. Barriers have no measured values. The nearest checks against measurements follow, for r²SCAN+rVV10. The steepest slope of a uniform reversal's energy against its polarisation, on the route where it's least, against the coercive fields along c of (111) HfO2 films with Ce, Y or Zr: 7.7 times as large on 5 values (mark 50%). This missed our marks. Films switch by nuclei and moving walls."], "members": [{"member": "-3%", "note": "Its own record lists a doubt. In PBEsol the band across the cation planes settled on another way than in r²SCAN+rVV10, so its top (114.3 meV per formula unit) isn't counted as this route's barrier.", "r²SCAN+rVV10": 119.8, "r²SCAN": 128.9, "LDA": 113.3, "HSE06": 136.0}, {"member": "-2%", "r²SCAN+rVV10": 135.0, "r²SCAN": 146.9, "PBEsol": 133.7, "LDA": 130.6, "HSE06": 155.1}, {"member": "-1%", "r²SCAN+rVV10": 149.1, "r²SCAN": 162.0, "PBEsol": 148.1, "LDA": 143.9, "HSE06": 173.1}, {"member": "0%", "r²SCAN+rVV10": 159.1, "r²SCAN": 174.5, "PBEsol": 157.6, "LDA": 151.5, "HSE06": 186.4}, {"member": "1%", "r²SCAN+rVV10": 168.8, "r²SCAN": 187.2, "PBEsol": 166.1, "LDA": 156.2, "HSE06": 199.2}, {"member": "2%", "note": "The polar phase isn't kept in r²SCAN.", "r²SCAN+rVV10": 180.2, "PBEsol": 175.8, "LDA": 161.5, "HSE06": 213.5}, {"member": "3%", "note": "No value, as the polar phase relaxed to a structure nearer to the monoclinic phase."}], "agreement": {"margin": 2.0, "all methods": {"on_each_member's_sign": {"agree": 6, "disagree": 0}, "on_each_pair's_order": {"agree": 15, "disagree": 0}}, "LDA against r²SCAN+rVV10": {"on_each_member's_sign": {"agree": 6, "disagree": 0}, "on_each_pair's_order": {"agree": 15, "disagree": 0}, "mean_difference": -9.17, "mean_absolute_difference_as_percent_of_the_mean_size": 6.0, "mean_absolute_difference_in_changes_between_members_as_percent_of_their_mean_size": 22.9}, "HSE06 against r²SCAN+rVV10": {"on_each_member's_sign": {"agree": 6, "disagree": 0}, "on_each_pair's_order": {"agree": 15, "disagree": 0}, "mean_difference": 25.2, "mean_absolute_difference_as_percent_of_the_mean_size": 16.6, "mean_absolute_difference_in_changes_between_members_as_percent_of_their_mean_size": 29.0}, "r²SCAN against r²SCAN+rVV10": {"on_each_member's_sign": {"agree": 5, "disagree": 0}, "on_each_pair's_order": {"agree": 10, "disagree": 0}, "mean_difference": 13.5, "mean_absolute_difference_as_percent_of_the_mean_size": 9.3, "mean_absolute_difference_in_changes_between_members_as_percent_of_their_mean_size": 18.1}, "PBEsol against r²SCAN+rVV10": {"on_each_member's_sign": {"agree": 5, "disagree": 0}, "on_each_pair's_order": {"agree": 10, "disagree": 0}, "mean_difference": -2.18, "mean_absolute_difference_as_percent_of_the_mean_size": 1.4, "mean_absolute_difference_in_changes_between_members_as_percent_of_their_mean_size": 7.4}}}, {"quantity": "the barrier on the lowest free path found, in meV per formula unit", "methods_and_checks": ["DFT, from structures that the learned potential PET-MAD proposed. Each semilocal functional has its own relaxations, and any other method is a single point on those of r²SCAN+rVV10. A film is a bulk cell, strained from its own composition's stress-free polar phase. A barrier is its top over the starting state, so it leaves out the larger climb from any lower structure on the way. On a free path the rows of atoms needn't reverse in step, so its barrier depends on the cell's size. The main method is r²SCAN+rVV10. The other methods have only the saddle that is highest in the main one. Barriers have no measured values. The nearest checks against measurements follow, for r²SCAN+rVV10. The steepest slope of a uniform reversal's energy against its polarisation, on the route where it's least, against the coercive fields along c of (111) HfO2 films with Ce, Y or Zr: 7.7 times as large on 5 values (mark 50%). This missed our marks. Films switch by nuclei and moving walls."], "members": [{"member": "-3%", "note": "Its own record lists a doubt. In PET-MAD the free path passes through a structure 61 meV per formula unit below both polar states. The barrier that is given counts from the start, and the climb out of that structure is larger.", "r²SCAN+rVV10": 36.6, "r²SCAN": 34.5, "PBEsol": 34.2, "LDA": 40.0, "HSE06": 36.7}, {"member": "-2%", "note": "Its own record lists a doubt. In PET-MAD the free path passes through a structure 47 meV per formula unit below both polar states. The barrier that is given counts from the start, and the climb out of that structure is larger.", "r²SCAN+rVV10": 36.0, "r²SCAN": 37.0, "PBEsol": 34.4, "LDA": 36.0, "HSE06": 38.8}, {"member": "-1%", "note": "Its own record lists a doubt. In PET-MAD the free path passes through a structure 45 meV per formula unit below both polar states. The barrier that is given counts from the start, and the climb out of that structure is larger.", "r²SCAN+rVV10": 39.2, "r²SCAN": 40.8, "PBEsol": 37.2, "LDA": 38.3, "HSE06": 42.3}, {"member": "0%", "r²SCAN+rVV10": 35.9, "r²SCAN": 26.0, "PBEsol": 30.4, "LDA": 39.8, "HSE06": 26.7}, {"member": "1%", "note": "Not every route had a reversed state to search towards.", "r²SCAN+rVV10": 40.7, "r²SCAN": 35.7, "PBEsol": 36.7, "LDA": 42.7, "HSE06": 37.0}, {"member": "2%", "note": "The polar phase isn't kept in r²SCAN. Its rows are in step at its top. Not every route had a reversed state to search towards. Its own record lists a doubt. In PET-MAD the free path passes through a structure 76 meV per formula unit below both polar states. The barrier that is given counts from the start, and the climb out of that structure is larger. The structure found as the free path's top lies no higher than an end of its path in HSE06 (28.7 meV per formula unit), so it's no top there, and isn't given as a barrier.", "r²SCAN+rVV10": 32.9, "PBEsol": 29.3, "LDA": 36.8}, {"member": "3%", "note": "No value, as the polar phase relaxed to a structure nearer to the monoclinic phase."}], "agreement": {"margin": 2.0, "all methods": {"on_each_member's_sign": {"agree": 6, "disagree": 0}, "on_each_pair's_order": {"agree": 4, "disagree": 3, "too_close_to_tell": 8}}, "PBEsol against r²SCAN+rVV10": {"on_each_member's_sign": {"agree": 6, "disagree": 0}, "on_each_pair's_order": {"agree": 10, "disagree": 0, "too_close_to_tell": 5}, "mean_difference": -3.18, "mean_absolute_difference_as_percent_of_the_mean_size": 8.6, "mean_absolute_difference_in_changes_between_members_as_percent_of_their_mean_size": 53.9}, "LDA against r²SCAN+rVV10": {"on_each_member's_sign": {"agree": 6, "disagree": 0}, "on_each_pair's_order": {"agree": 7, "disagree": 0, "too_close_to_tell": 8}, "mean_difference": 2.05, "mean_absolute_difference_as_percent_of_the_mean_size": 6.4, "mean_absolute_difference_in_changes_between_members_as_percent_of_their_mean_size": 74.9}, "r²SCAN against r²SCAN+rVV10": {"on_each_member's_sign": {"agree": 5, "disagree": 0}, "on_each_pair's_order": {"agree": 4, "disagree": 0, "too_close_to_tell": 6}, "mean_difference": -2.88, "mean_absolute_difference_as_percent_of_the_mean_size": 10.4, "mean_absolute_difference_in_changes_between_members_as_percent_of_their_mean_size": 226.6}, "HSE06 against r²SCAN+rVV10": {"on_each_member's_sign": {"agree": 5, "disagree": 0}, "on_each_pair's_order": {"agree": 4, "disagree": 0, "too_close_to_tell": 6}, "mean_difference": -1.38, "mean_absolute_difference_as_percent_of_the_mean_size": 10.0, "mean_absolute_difference_in_changes_between_members_as_percent_of_their_mean_size": 243.0}}}, {"quantity": "the polarisation that reverses by the tetragonal structure, in μC/cm²", "methods_and_checks": ["DFT, from structures that the learned potential PET-MAD proposed. Each semilocal functional has its own relaxations, and any other method is a single point on those of r²SCAN+rVV10. A film is a bulk cell, strained from its own composition's stress-free polar phase. The nearest checks against measurements follow, for r²SCAN+rVV10. The polarisation by the tetragonal route, against spontaneous ones inferred from Y-doped HfO2 films: 12% off on 3 values (mark 20%). This met our marks. That polarisation, against √3 times the remanent one of (111) HfO2 films with Ce, Y or Zr: 2.1 times as large on 5 values (mark 20%); the changes are 46% off; 2 of 2 go the right way. This missed our marks. A remanent value counts only the part of a film that is polar and switches."], "members": [{"member": "-3%", "r²SCAN+rVV10": 54.7, "r²SCAN": 53.5, "PBEsol": 55.2, "LDA": 56.3}, {"member": "-2%", "r²SCAN+rVV10": 52.0, "r²SCAN": 50.4, "PBEsol": 52.6, "LDA": 54.0}, {"member": "-1%", "r²SCAN+rVV10": 49.0, "r²SCAN": 46.9, "PBEsol": 49.7, "LDA": 51.8}, {"member": "0%", "r²SCAN+rVV10": 45.0, "r²SCAN": 42.6, "PBEsol": 45.8, "LDA": 48.7}, {"member": "1%", "r²SCAN+rVV10": 40.5, "r²SCAN": 37.8, "PBEsol": 41.6, "LDA": 45.2}, {"member": "2%", "note": "The polar phase isn't kept in r²SCAN.", "r²SCAN+rVV10": 36.0, "PBEsol": 37.1, "LDA": 41.4}, {"member": "3%", "note": "No value, as the polar phase relaxed to a structure nearer to the monoclinic phase."}], "agreement": {"margin": 0.3, "all methods": {"on_each_member's_sign": {"agree": 6, "disagree": 0}, "on_each_pair's_order": {"agree": 15, "disagree": 0}}, "PBEsol against r²SCAN+rVV10": {"on_each_member's_sign": {"agree": 6, "disagree": 0}, "on_each_pair's_order": {"agree": 15, "disagree": 0}, "mean_difference": 0.8, "mean_absolute_difference_as_percent_of_the_mean_size": 1.7, "mean_absolute_difference_in_changes_between_members_as_percent_of_their_mean_size": 3.5}, "LDA against r²SCAN+rVV10": {"on_each_member's_sign": {"agree": 6, "disagree": 0}, "on_each_pair's_order": {"agree": 15, "disagree": 0}, "mean_difference": 3.37, "mean_absolute_difference_as_percent_of_the_mean_size": 7.3, "mean_absolute_difference_in_changes_between_members_as_percent_of_their_mean_size": 21.2}, "r²SCAN against r²SCAN+rVV10": {"on_each_member's_sign": {"agree": 5, "disagree": 0}, "on_each_pair's_order": {"agree": 10, "disagree": 0}, "mean_difference": -2.0, "mean_absolute_difference_as_percent_of_the_mean_size": 4.1, "mean_absolute_difference_in_changes_between_members_as_percent_of_their_mean_size": 10.7}}}, {"quantity": "the polarisation that reverses across the cation planes, in μC/cm²", "methods_and_checks": ["DFT, from structures that the learned potential PET-MAD proposed. Each semilocal functional has its own relaxations, and any other method is a single point on those of r²SCAN+rVV10. A film is a bulk cell, strained from its own composition's stress-free polar phase. The nearest checks against measurements follow, for r²SCAN+rVV10. The polarisation by the tetragonal route, against spontaneous ones inferred from Y-doped HfO2 films: 12% off on 3 values (mark 20%). This met our marks. That polarisation, against √3 times the remanent one of (111) HfO2 films with Ce, Y or Zr: 2.1 times as large on 5 values (mark 20%); the changes are 46% off; 2 of 2 go the right way. This missed our marks. A remanent value counts only the part of a film that is polar and switches."], "members": [{"member": "-3%", "r²SCAN+rVV10": 66.8, "r²SCAN": 67.4, "PBEsol": 66.5, "LDA": 67.5}, {"member": "-2%", "r²SCAN+rVV10": 70.7, "r²SCAN": 71.5, "PBEsol": 70.1, "LDA": 70.8}, {"member": "-1%", "r²SCAN+rVV10": 71.2, "r²SCAN": 72.5, "PBEsol": 70.4, "LDA": 70.5}, {"member": "0%", "r²SCAN+rVV10": 72.4, "r²SCAN": 74.0, "PBEsol": 71.4, "LDA": 70.6}, {"member": "1%", "r²SCAN+rVV10": 73.9, "r²SCAN": 75.7, "PBEsol": 73.0, "LDA": 71.4}, {"member": "2%", "note": "The polar phase isn't kept in r²SCAN.", "r²SCAN+rVV10": 75.8, "PBEsol": 74.9, "LDA": 72.9}, {"member": "3%", "note": "No value, as the polar phase relaxed to a structure nearer to the monoclinic phase."}], "agreement": {"margin": 0.3, "all methods": {"on_each_member's_sign": {"agree": 6, "disagree": 0}, "on_each_pair's_order": {"agree": 12, "disagree": 0, "too_close_to_tell": 3}}, "PBEsol against r²SCAN+rVV10": {"on_each_member's_sign": {"agree": 6, "disagree": 0}, "on_each_pair's_order": {"agree": 14, "disagree": 0, "too_close_to_tell": 1}, "mean_difference": -0.75, "mean_absolute_difference_as_percent_of_the_mean_size": 1.0, "mean_absolute_difference_in_changes_between_members_as_percent_of_their_mean_size": 8.1}, "LDA against r²SCAN+rVV10": {"on_each_member's_sign": {"agree": 6, "disagree": 0}, "on_each_pair's_order": {"agree": 12, "disagree": 0, "too_close_to_tell": 3}, "mean_difference": -1.18, "mean_absolute_difference_as_percent_of_the_mean_size": 2.0, "mean_absolute_difference_in_changes_between_members_as_percent_of_their_mean_size": 48.2}, "r²SCAN against r²SCAN+rVV10": {"on_each_member's_sign": {"agree": 5, "disagree": 0}, "on_each_pair's_order": {"agree": 10, "disagree": 0}, "mean_difference": 1.22, "mean_absolute_difference_as_percent_of_the_mean_size": 1.7, "mean_absolute_difference_in_changes_between_members_as_percent_of_their_mean_size": 20.1}}}]}